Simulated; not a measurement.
{"formula": "PrMnB4", "space_group": "Pbam", "property": "altermagnetism and spin splitting", "method": {"name": "r²SCAN", "program": "our DFT code", "known_error": "Its classing of a given order agreed with a second analysis for all 137 antiferromagnets in our tests, so it is as sure as the calculated order and structure."}, "notes": ["In the calculated order, spins are parallel out to 4.40 Å, and opposed in all of the Mn–Mn pairs at 4.92 Å and in half at 4.95 Å. The real crystal's pattern can be another.", "The class leaves out the moments of the 4f electrons that are held in the core, and so holds only while those have no order of their own.", "The remaining notes are on the crystal's structure and ground state.", "A real form can lie above another if it is made at high pressure or temperature. DFT can also misrank two forms, as r²SCAN puts rutile above anatase, and hcp Co above bcc.", "Pr is calculated as trivalent, with its 4f electrons held in the core, so their moment and levels are left out. Its PAW file is pslibrary's, regenerated with an added f projector that was set by agreement with VASP.", "r²SCAN can give a metal moments that are too large, or that the real one lacks, and can choose the wrong order."], "caution": "The crystal's structure or ground state is in some doubt; see the notes after the results.", "values": {"is_altermagnet_without_4f_moments": false, "largest_spin_moment_within_a_sphere_without_4f_moments_μB": 2.62, "best_other_order_less_best_altermagnet_meV_per_magnetic_atom": -9.1}, "structure": {"cell": {"a": 6.089, "b": 11.819, "c": 3.568}, "sites": [["Pr", "4g", 0.1249, 0.1515, 0], ["Mn", "4g", 0.1311, 0.4149, 0], ["B", "4h", 0.0216, 0.6872, 0.5], ["B", "4h", 0.1106, 0.5453, 0.5], ["B", "4h", 0.1422, 0.9668, 0.5], ["B", "4h", 0.2211, 0.8175, 0.5]], "relaxed_in": "r²SCAN", "starting_structure": "a calculated one from the Materials Project"}, "ground_state": {"method": "r²SCAN", "program": "our DFT code", "energy_above_hull_meV_per_atom": 60, "magnetic_order_without_4f_moments": "antiferromagnetic"}, "notes_on_the_results": {"notes": ["It isn't an altermagnet, since a translation takes one spin's atoms to the other's, which makes the two spins' bands the same at every k-point. Of the orders that were searched, the best altermagnet lies 9.1 meV per Mn higher. That compares the best order of each sort on the structure and k-points of the search's rougher runs, and so leaves out what each gains by relaxing. The two oppose about the same shares of the near pairs of spins, so a list of orders by those shares may show them as one.", "The remaining notes are on the crystal's structure and ground state.", "Another structure of this formula, one built by analogy with a form of PrNiB₄, in space group I4/mmm, lies 22 meV per atom below the crystal."]}}